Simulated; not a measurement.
{"formula": "Sr2Pd4Ga3Sn", "space_group": "P-4m2", "property": "plasma frequency and Fermi velocity", "method": {"name": "r²SCAN", "program": "The DFT code and BoltzTraP2 26.3.1", "known_error": "In our tests on 28 metals, its plasma frequencies missed the measured ones by 13% in the median and were mostly too high, most of all in the magnets Fe and FeSn, at 1.7 and 2.6 times the measured."}, "notes": ["BoltzTraP2 interpolated the bands from 252 irreducible k-points. The sums over the Fermi surface are at 300 K, without spin–orbit coupling. The plasma frequency is Drude's, unscreened. All electrons are taken to have one mean free path λ, which isn't calculated. Correlations that make electrons heavier are left out."], "values": {"plasma_frequency_eV": 4.61, "rms_fermi_velocity_1e5_m_per_s": 6.25, "resistivity_times_mean_free_path_1e-16_ohm_m2": 15.1, "lowest_plasma_frequency_eV": 3.3, "highest_plasma_frequency_eV": 5.14, "resistivity_times_mean_free_path_along_best_axis_1e-16_ohm_m2": 12.2, "resistivity_times_mean_free_path_along_worst_axis_1e-16_ohm_m2": 29.5}, "structure": {"cell": {"a": 4.478, "c": 10.334}, "sites": [["Sr", "2g", 0, 0.5, 0.24], ["Pd", "1a", 0, 0, 0], ["Pd", "1b", 0.5, 0.5, 0], ["Pd", "2g", 0, 0.5, 0.6396], ["Ga", "1c", 0.5, 0.5, 0.5], ["Ga", "2g", 0, 0.5, 0.8845], ["Sn", "1d", 0, 0, 0.5]], "relaxed_in": "r²SCAN", "starting_structure": "a calculated one from the Alexandria database"}, "ground_state": {"method": "r²SCAN", "program": "dft", "energy_above_hull_meV_per_atom": 34, "magnetic_order": "none"}, "notes_on_the_results": {"notes": ["The plasma frequency is 5.14 eV in the ab plane and 3.30 along c, with a root mean square of 4.61. On their own k-mesh, these sums have 0.43 states per eV and atom at the Fermi level.", "The resistivity times λ is 12.2 × 10⁻¹⁶ Ω m² in the ab plane and 29.5 along c, with a harmonic mean of 15.1."]}, "run_times": {"this_property": ["r²SCAN single point with band energies (10 atoms, 256 k-points, bands at 50 k-points): 58 s on 4 vCPUs (Intel Xeon).", "r²SCAN single point with band energies, 4 runs (10 atoms, 256 k-points): from 16 s (bands at 105 k-points) to 38 s (bands at 320 k-points) on 16 vCPUs (AMD EPYC), summing to 1.8 min.", "BoltzTraP2, band interpolation and Boltzmann transport, 3 runs (10 atoms, 10 bands): from 7 s (50 irreducible k-points) to 10 s (252 irreducible k-points) on 4 vCPUs (AMD EPYC), summing to 25 s.", "Together these used 35 vCPU-minutes."]}}